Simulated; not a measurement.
{"step": "Ti(CH3)Cl3* → Ti(CH2)Cl3* + H*", "covered_by": "CH3CH(CH2)CH3*, 5 in the cell, or 3.6 a nm²", "abbreviations": {"CH3CH(CH2)CH3": "isobutyl, C4H9"}, "face": "Al₃Ti(110)", "about": "Part of a network of reactions for the thermal atomic layer deposition of Al3Ti on itself. The slab was cut from the crystal at rev-vdW-DF2's lattice (a = 3.833, c = 8.610 Å), and is 8.1 Å thick, with its lowest 57% of atoms held and Al outermost. In rev-vdW-DF2 it had the lowest surface energy of 23 endings of 9 low-index faces that aren't polar, each in its smallest cell, at chemical potentials midway between those of the film's equilibria with its two neighbouring solids. In rev-vdW-DF2's tests of this slab with Cl, CO and an adatom, a finer k-mesh than the energies' moved an energy of adsorption by up to 0.03 eV (1.9%), a wider cell (where the site was the same) by 0.007 eV (0.5%), and more held layers by 0.07 eV (4.5%), where the percentages are of those energies' mean size.", "method": "Plane-wave PAW DFT in our DFT code. rev-vdW-DF2 made the structures and vibrations, from starts that learned potentials proposed, and r²SCAN+rVV10, optB88-vdW and RPBE are single points on those structures. optB88-vdW is close kin to rev-vdW-DF2, so their agreement shows little. RPBE has no dispersion, so it binds large fragments too weakly, to the slab and to each other. A star marks what is adsorbed. Energies are electronic, with no zero-point energy unless they say so. PET-MAD ran with D3 dispersion. The slab is Al66Ti18, with its lowest 48 atoms held, in a cell of 1.40 nm² by 27.5 Å, with a dipole correction. Its k-mesh is 2×2 shifted for structures and 3×3 shifted for energies, which are extrapolated from a Gaussian smearing of 0.2 eV. Each energy had a search for lower electronic states. rev-vdW-DF2's also tested for a magnet, and the other methods have spin only where it found one. In a bond or a structure the slab's atoms are marked (s) and the layer's (l), and z is from the slab's highest atom under the layer alone. Atoms count as bonded within 1.22 times the sum of their covalent radii plus 0.1 Å, and hollows of different stacking aren't told apart. Wavenumbers are with the slab held still, so by the reduced mass the stretch of a bond to one of its atoms is too low, by up to about half where that atom is much the lighter. The layer is held still too, so the stretch of a heavy atom's bond to one of its light atoms can be several times too low. The layer's copies are spectators, and whatever the equation names is added to them. Every structure has that same count, which stay whole on the slab but are arranged anew, and its energy is taken against the layer alone, as its own search arranged it, which needn't be the lowest way. What is added can squeeze the spectators into the rest of a small cell, which can cost more than on a wide face at this coverage. Only a metal atom that is added, bare or in a complex, may bond to spectators, and not if one of its ligands is their like. Any other bond to one counts as another species, and so as another step. Whether such a layer would form, or last at a process's temperature, isn't tested here. Each reactant and product is at its lowest found, in a cell of its own with the whole layer. But Ti(CH3)Cl3* was sought by landing the free molecule, so a lower form may lie behind a barrier. A path may pass through such a form, and the values still count from the given one.", "the_layer_alone_in_rev-vdW-DF2": {"copies_by_their_bonds": {"C to 1 Al": 5}}, "search": "The learned potential PET-MAD began 18 scans and 40 guesses with the bonds half made, tried tops in 128 further arrangements of the spectators, and refined the lowest. A further search put DFT's top on the clean face among the spectators. DFT tried only the lowest few paths, and a lower one may exist. Moves between sites, of the spectators too, are taken to be faster than the step.", "known_errors": ["Against 15 barriers of small molecules on Ru, Rh, Ir and NiAl, derived from measurements (three are those of functionals that match molecular beams, one of them RPBE), the mean absolute error was 0.41 eV (46% of the mean size) in rev-vdW-DF2, 0.50 (55%) in r²SCAN+rVV10, 0.35 (39%) in optB88-vdW and 0.16 (18%) in RPBE. On average rev-vdW-DF2 put the 7 from the gas 0.56 eV (77%) too low, the 5 splittings on the surface 0.29 eV (31%) too low and the 3 recombinations 0.28 eV (22%) too high. In rev-vdW-DF2, 29 differences between them of over 0.2 eV (0.87 on average) were 58% off, and 86% had the right sign. So rev-vdW-DF2 missed our pass mark (0.2 eV and 25%, with differences under 50% off and 85% right in sign). RPBE met it. Trends between faces are barely tested. No measured case had a halogen, a precursor or a large ligand, or was on Mo or a silicide.", "In all 26 whole reactions that were checked against tabulated enthalpies (of metal halides, carbonyls and RuO₄), all four methods put the way from the gaseous precursor to the film too far uphill, by a mean 1.6 to 1.9 eV a molecule (47% to 57% of the mean size). Their spread doesn't show this error, and how it's shared among the steps is unknown.", "That check is of clean faces. Among spectators only two values were checked, water's binding among O on Ru and CO's barrier to burning among O on Rh (with 0.44 of a layer, against the measured 0.5), and the mean absolute error was 0.18 eV (20% of the mean size) in rev-vdW-DF2, 0.33 (37%) in r²SCAN+rVV10, 0.18 (21%) in optB88-vdW and 0.27 (30%) in RPBE. These are too few for a pass.", "A lower arrangement may exist. A fragment that is no step's reactant has seldom had such a start.", "Of 161 random states and tops on covered faces, a search twice as long from another seed found one lower by over 0.1 eV for 29 (18%), by 1.12 eV at most, and only a higher one for 25. It found one for 1 of the 2 that had none.", "In 14 random cases with no spin in the narrower cells, VASP's r²SCAN+rVV10 gave the saddles' heights over their two ends within 0.008 eV of this program's on average (1.0% of their mean size), and 0.04 eV at worst."], "outcome": "The top is a saddle that was converged on DFT's forces, with a negative curvature along its mode. DFT relaxations from its two sides gave the structures before and after it. Those could stop at 0.05 eV/Å, so either may be a shelf and no true minimum.", "top_above_the_reactants_eV": {"covered": {"rev-vdW-DF2": 1.5, "r²SCAN+rVV10": 1.44, "optB88-vdW": 1.52, "RPBE": 2.4, "range": "0.96 eV, 56% of their mean size (0.08 eV without RPBE)"}, "clean": {"rev-vdW-DF2": 1.31, "r²SCAN+rVV10": 1.34, "optB88-vdW": 1.31, "RPBE": 1.33}}, "top_above_the_free_molecule_eV": {"covered": {"rev-vdW-DF2": 0.95, "r²SCAN+rVV10": 0.89, "optB88-vdW": 0.75, "RPBE": 2.71, "range": "1.96 eV, 148% of their mean size (0.20 eV without RPBE)", "signs": "agree"}, "clean": {"rev-vdW-DF2": -0.94, "r²SCAN+rVV10": -1.0, "optB88-vdW": -0.94, "RPBE": 0.41}}, "rates": {"about": "By transition-state theory, at kT/h over the highest in free energy of the top and the two sides, with no tunnelling, diffusion or count of equivalent paths. Where two fragments meet, a constant is per site, and is to be multiplied by both coverages. The adsorbate's atoms vibrate harmonically on a rigid slab, with imaginary modes and those under 50 cm⁻¹ raised to that, which understates the entropy of what is loosely bound. They leave out the layer's own vibrations and the entropy of its arrangements. The products apart have no energy here, so no rise to them is counted.", "°C": [200, 300, 400], "forward": {"rev-vdW-DF2_zero_point_change_to_the_top_eV": -0.2, "rev-vdW-DF2_prefactor_over_the_top_at_300_°C_per_s": "8.2e+11", "log10_rate_constant_per_s": {"rev-vdW-DF2": [-2.0, 0.5, 2.2], "r²SCAN+rVV10": [-1.3, 1.0, 2.7], "optB88-vdW": [-2.2, 0.3, 2.1], "RPBE": [-11.6, -7.4, -4.5], "range": [10.3, 8.4, 7.2], "range_without_RPBE": [0.9, 0.7, 0.6]}}, "from_the_gas": {"about": "Of an ideal gas that is trapped at every collision, and then either leaves or takes this step, on 15 sites a nm². It assumes a free way to where the path begins, which may be a ready hole in the layer, so the real chance may be orders of magnitude lower.", "collisions_per_site_and_s_at_10_Pa": [6200.0, 5600.0, 5200.0], "log10_chance_per_collision_if_the_way_in_is_free": {"rev-vdW-DF2": [-13.0, -11.3, -10.1], "r²SCAN+rVV10": [-12.4, -10.8, -9.7], "optB88-vdW": [-10.8, -9.6, -8.6], "RPBE": [-31.7, -26.8, -23.3], "range": [20.9, 17.2, 14.7], "range_without_RPBE": [2.2, 1.7, 1.5]}}}, "in_rev-vdW-DF2": {"apart": {"Ti(CH3)Cl3*": "it lies clear of the slab"}, "along_the_path": {"before": {"eV_against_the_top_on_the_structures_mesh": -1.42, "parting_C2–H5_Å": 1.1, "bonded": "it lies clear of the slab"}, "top": {"eV_against_the_top_on_the_structures_mesh": 0.0, "parting_C2–H5_Å": 1.67, "bonded": "C to 1 Al; H to 2 Al"}, "after": {"eV_against_the_top_on_the_structures_mesh": -1.22, "parting_C2–H5_Å": 2.88, "bonded": "C to 1 Al; H to 2 Al and 1 Ti"}}, "at_the_top": {"bonds_to_the_slab_Å": {"C2–Al(s)": [2.16], "H5–Al(s)": [1.83, 1.94]}, "own_bonds_Å": {"Ti1–C2": 2.02, "C2–H3": 1.11, "C2–H4": 1.11, "Ti1–Cl6": 2.21, "Ti1–Cl7": 2.19, "Ti1–Cl8": 2.19}, "bader_charge_e": -1.16, "bader_charges_e": {"Ti1": 1.84, "C2": -0.93, "H3": 0.04, "H4": 0.05, "H5": -0.56, "Cl6": -0.55, "Cl7": -0.53, "Cl8": -0.52}, "work_function_eV": {"the_layer_alone": 4.36, "with_it": 4.81}, "wavenumbers_cm-1": "1207i 42 46 59 65 82 87 118 126 156 173 255 277 389 470 477 569 609 619 702 1088 1187 2834 2945", "to_the_nearest_spectators_Å": ["Cl8–H(l) 2.70", "Cl6–H(l) 2.74", "Cl7–H(l) 2.81"], "structure_Å": "Ti1 0.00 0.00 3.94; C2 -0.57 -0.21 2.01; H3 -1.29 0.64 2.09; H4 -1.08 -1.20 2.11; H5 0.78 -0.32 1.04; Cl6 -1.31 -1.19 5.27; Cl7 -0.03 2.12 4.51; Cl8 2.05 -0.74 4.06; Al(s) -0.61 -0.23 -0.15; Al(s) 2.14 -0.22 -0.34; H(l) 3.40 -3.02 3.52; H(l) -2.26 -2.73 3.20; H(l) -2.05 2.96 2.75"}}, "notes": ["Ti(CH3)Cl3* is bound differently on the clean face (Ti to 4 Al and 1 Ti; C to 1 Al; Cl to 1 Al (×3)), so the two faces' values are of unlike states.", "In RPBE the reactant lies above the free molecule at this structure, so barriers and rates from that state mean little there."], "run_times": ["a search for a fragment's layers with the learned potential PET-MAD (214 atoms): 10,254 s on 16 vCPUs (AMD EPYC).", "anneals by molecular dynamics, and relaxations with a learned potential, and not DFT (149 atoms): 94 s on one shared H100.", "relaxations with a learned potential, and not DFT (149 atoms): 2 s on one shared H100.", "rev-vdW-DF2 relaxation of a slab in our DFT code, 4 runs (149 atoms): 114 to 338 s each on 16 vCPUs (AMD EPYC).", "rev-vdW-DF2 single point on a slab in our DFT code, with a search for lower electronic states, 3 runs (149 to 157 atoms): 36 to 881 s each on 16 vCPUs (AMD EPYC, Intel Xeon).", "a search for a fragment's poses with the learned potential PET-MAD (92 atoms): 869 s on 16 vCPUs (Intel Xeon).", "a search for a step's saddles with the learned potential PET-MAD, 3 runs (92 to 157 atoms): 1,824 to 3,548 s each on 16 vCPUs (AMD EPYC, Intel Xeon).", "a search for a fragment's poses among spectators with the learned potential PET-MAD (157 atoms): 812 s on 16 vCPUs (Intel Xeon).", "rev-vdW-DF2 search for a saddle and its ends in our DFT code, with the learned potential PET-MAD choosing the steps, 3 runs (157 atoms): 983 to 1,515 s each on 16 vCPUs (AMD EPYC, Intel Xeon).", "r²SCAN+rVV10 single point on a slab in our DFT code, with a search for lower electronic states, 2 runs (149 to 157 atoms): 142 to 479 s each on 16 vCPUs (AMD EPYC, Intel Xeon).", "optB88-vdW single point on a slab in our DFT code, with a search for lower electronic states, 2 runs (149 to 157 atoms): 52 to 81 s each on 16 vCPUs (AMD EPYC, Intel Xeon).", "RPBE single point on a slab in our DFT code, with a search for lower electronic states, 2 runs (149 to 157 atoms): 54 to 71 s each on 16 vCPUs (Intel Xeon).", "rev-vdW-DF2 force constants of an adsorbate by finite differences in our DFT code, 2 runs (157 atoms): 554 to 771 s each on 16 vCPUs (Intel Xeon)."]}